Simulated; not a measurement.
{"formula": "Cu3PSe4", "space_group": "I-42m", "property": "point defect", "of": {"defect": "N on Se's site"}, "method": {"name": "r²SCAN supercell at one k-point, searched from several starting structures in PBEsol, corrected for its size, and set against HSE06's band edges", "program": "VASP 6.6.1, with our DFT code for the band edges and the permittivity, and pydefect 0.10.1 for the correction", "known_error": "Twenty-four acceptors' levels were 0.26 eV from measured ones on average, and mostly too deep; formation energies were 0.5 eV off for Schottky and Frenkel pairs, nearly all in halides, and a like calculation of neutral oxygen vacancies was 0.8 eV off."}, "notes": ["Charges from +1 to −1 were calculated, in a supercell of 48 atoms whose images lie 10.2 Å apart. There, at one mean-value k-point, away from Γ, VASP relaxed eight defect structures with PBEsol, and then, with r²SCAN, the best at each charge that the defect held. A relaxation stops, often at its first step in the second functional, once it is predicted to gain under 4 meV more in the first or 8 meV in the second, and that gain is counted. One that runs out of steps may have up to 50 meV left. The size correction (after Kumagai and Oba) uses a static permittivity of 14.1 to 14.2 by axis, from our DFT code's perturbation theory with r²SCAN. That functional gives this crystal a direct gap of only 0.28 eV, so the permittivity is a rough one, from a coarse k-mesh that avoids the points of high symmetry.", "N₂ is taken as no richer than at 1000 K and 1 bar, and all else is at 0 K.", "Only the nearest neighbours are listed, so longer bonds may be left out.", "The remaining notes are on the crystal's structure and ground state.", "r²SCAN puts Cu's and Ag's filled d levels too high, so such a compound's gap is typically 0.6 to 1.1 eV too narrow, and can close."], "caution": "Some of these results are doubtful; see the notes after them.", "values": {"host_band_gap_eV": 0.95, "stable_charges": [0, -1], "transition_levels": [{"charges": "0/-1", "above_valence_band_eV": 0.03, "below_conduction_band_eV": 0.92, "kind": "shallow acceptor"}], "formation_energy_with_fermi_level_at_valence_band_top_eV": {"0": 2.23, "-1": 2.26}, "formation_energy_with_fermi_level_in_mid_gap_eV": 1.78, "growth_for_these_energies": {"favours_the_defect": "most", "chemical_potentials_from_elements_at_0_K_eV": {"N": -1.03, "Se": -0.25}, "in_equilibrium_with": ["N₂ gas at 1000 K and 1 bar", "solid CuSe from our own calculations", "solid Cu₄P₃Se₄ from OQMD"]}}, "structure": {"cell": {"a": 5.497, "c": 10.826}, "sites": [["Cu", "2a", 0, 0, 0], ["Cu", "4d", 0, 0.5, 0.25], ["P", "2b", 0, 0, 0.5], ["Se", "8i", 0.239, 0.239, 0.3767]], "relaxed_in": "r²SCAN", "starting_structure": "a calculated one from the Open Quantum Materials Database"}, "ground_state": {"method": "r²SCAN", "program": "our DFT code", "energy_above_hull_meV_per_atom": 0, "magnetic_order": "none"}, "notes_on_the_results": {"notes": ["Aligned by the mean electrostatic potential, HSE06's valence-band top lies 0.54 eV below r²SCAN's, and its conduction-band bottom 0.13 eV above r²SCAN's, whose gap is 0.28 eV with the supercell's settings. Unless it is said below, a deep level stays put while those edges move, so its depth changes by that edge's shift.", "The level (0/−1) is shallow: no deeper state of its hole was found by a search that began in PBEsol, and a hydrogen-like model with a calculated band mass of 0.47 free-electron masses binds it by roughly 0.032 eV.", "At a charge of −1, it has 1 P at 1.59 Å and 3 Cu at 1.98 to 2.03 Å, where Se had 1 P at 2.29 Å and 3 Cu at 2.38 to 2.43 Å, and lies 0.4 Å off the site.", "Another form of this crystal is 4 meV per atom lower, so this one may be unstable to a distortion that this supercell can't hold."]}, "run_times": {"this_property": ["Our DFT code, r²SCAN single point (8 atoms, 75 k-points): 7 s on 4 vCPUs (AMD EPYC).", "Our DFT code, HSE06 single point with band energies (8 atoms, 5×5×5 k-mesh, bands at 3 k-points): 78 s on 16 vCPUs (AMD EPYC).", "Our DFT code, HSE06 single point (8 atoms, 5×5×5 k-mesh): 36 s on 16 vCPUs (AMD EPYC).", "Our DFT code, r²SCAN single point with band energies (8 atoms, 147 k-points, bands at 4 k-points): 11 s on 4 vCPUs (AMD EPYC).", "Our DFT code, r²SCAN DFPT permittivity and Born charges with their ground state (8 atoms, 75 k-points): 13 min on 4 vCPUs (AMD EPYC).", "Our DFT code, r²SCAN DFPT Γ-point phonons with their ground state (8 atoms, 75 k-points): 15 min on 16 vCPUs (AMD EPYC).", "pydefect, finite-size charge corrections, 7 runs: 2 s each on 4 vCPUs, summing to 14 s.", "Its runs, timed or not, include those on the perfect crystal, and any on an element, but not those behind its hull of competing phases."]}}